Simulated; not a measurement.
{"formula": "Cs6Po2O", "space_group": "P-3m1", "property": "refractive index and optical absorption", "method": {"name": "r²SCAN with spin–orbit coupling, by independent particles, with the shift that would give HSE06's gap without the coupling, and without excitons, local fields or phonons", "program": "dft", "known_error": "In our tests it missed 15 measured gaps of compounds of Tl, Pb or Bi by 0.4 eV on average, mostly too low, and eight refractive indices were 4% too high."}, "notes": ["Each transition is smeared by 0.1 eV, which limits how well an onset is placed.", "The remaining notes are on the crystal's structure and ground state.", "Nearly all the compounds of Po from which the hull is built are copies of like elements' compounds, so a missing competing phase is likelier than usual.", "Without spin–orbit coupling, the gap in r²SCAN+rVV10 of a compound of Pb, Bi or Po can be far wider than the real one, as it is in PbTe and Bi₂Te₃.", "With spin–orbit coupling a gap in r²SCAN+rVV10 is usually too narrow, so it needn't be nearer the real one than the gap without."], "caution": "Some of these results are doubtful; see the notes after them.", "structure": {"cell": {"a": 8.211, "c": 6.621}, "sites": [["Cs", "6i", 0.1696, 0.8304, 0.2301], ["Po", "2d", "1/3", "2/3", 0.7479], ["O", "1a", 0, 0, 0]], "relaxed_in": "r²SCAN+rVV10", "starting_structure": "a guess, made by putting other elements into another crystal's structure, with its cell estimated from like compounds, by learned potentials and a fit to DFT's volumes"}, "values": {"refractive_index_at_long_wavelengths": 2.18, "electronic_permittivity": 4.74, "refractive_index_at_589_nm": 2.5, "refractive_index_at_589_nm_by_polarisation": {"across c": 2.45, "along c": 2.61}, "birefringence_at_long_wavelengths": 0.032, "birefringence_at_589_nm": 0.167, "abbe_number": null, "onset_of_direct_absorption_at_1_per_μm_eV": 1.97, "onset_above_band_gap_eV": 0.09, "onset_of_direct_absorption_at_10_per_μm_eV": 2.62, "direct_absorption_at_589_nm_per_μm": 2.4, "efficiency_of_an_ideal_solar_cell_0.5_μm_thick_by_direct_absorption_percent": 22.3}, "ground_state": {"method": "r²SCAN+rVV10", "program": "dft", "energy_above_hull_meV_per_atom": 0, "magnetic_order": "none"}, "notes_on_the_results": {"notes": ["Every transition is moved up by 0.33 eV, which without the coupling would make the least direct gap 2.37 eV, as in HSE06. The coupling narrows r²SCAN's least direct gap by 0.47 eV, to 1.56 eV, which the shift makes 1.90 eV. It narrows r²SCAN's band gap by 0.44 eV, and the same change turns the 2.32 eV in HSE06 into 1.88 eV.", "The polarisations' onsets lie close together: their spread, from where one reaches 1 per μm to where all do, is 0.03 eV.", "Up to 9 eV, the mean ε₂, smoothed by 0.1 eV, has a peak of 5.2 at 3.8 eV.", "Light of 589 nm lies above the direct gap, so the index there is the real part of a complex one, which we haven't tested and which can change fast with the wavelength. The mean index rises by 0.2426 from 656 to 486 nm, for an Abbe number of 6.2, which doesn't count, since the crystal absorbs at or near those wavelengths.", "Sunlight (AM1.5G) offers 17.5 mA/cm² above the band gap of 1.88 eV, of which a film 500 nm thick on a mirror, with no reflection at its front, absorbs 15.3. With only the radiative loss of a perfect absorber with that gap, a film's efficiency would be 22.3%.", "Without the coupling, by the same functional and shift, absorption would reach 1 per μm at 2.45 eV, which is 0.13 eV above its band gap of 2.32 eV; the spread between polarisations would be 0.12 eV; the index at 589 nm would be 2.33; a film's efficiency would be 12.8%.", "HSE06's own gap with the coupling is 1.71 eV, where this spectrum takes 1.88."]}, "run_times": {"this_property": ["r²SCAN single point, 2 runs (9 atoms): 12 s (36 k-points) and 25 s (150 k-points) on 4 vCPUs (Intel Xeon).", "r²SCAN single point with band energies, 2 runs (9 atoms, 36 k-points): 21 s (bands at 25 k-points) and 41 s (bands at 57 k-points) on 4 vCPUs (Intel Xeon).", "HSE06 single point with band energies (9 atoms, 36 k-points, bands at 4 k-points): 20 s on 16 vCPUs (AMD EPYC).", "r²SCAN+SOC single point with band energies (9 atoms, 36 k-points, with a search for the band edges over many further k-points): 2.9 min on 16 vCPUs (Intel Xeon).", "r²SCAN+SOC single point with independent-particle optics (9 atoms, 36 k-points, 2,304-point k-mesh for the optics, 128 empty bands): 85 min on 16 vCPUs (Intel Xeon).", "r²SCAN single point with independent-particle optics (9 atoms, 36 k-points, 2,304-point k-mesh for the optics, 64 empty bands): 3.4 min on 16 vCPUs (Intel Xeon).", "r²SCAN single point with independent-particle optics (9 atoms, 60 k-points, 64 empty bands, k·p interpolation between the k-points): 5.0 min on 4 vCPUs (Intel Xeon).", "Together these used 25 vCPU-hours."]}}